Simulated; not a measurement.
{"material": "amorphous SiO₂/largely crystalline HfO₂ with an oxide layer of 75% Tb and 25% Y", "family": "dipole layers between amorphous silica and largely crystalline hafnia", "design": {"dopant": "Tb", "codopant": "Y", "share": 25}, "added_cations_1e14_per_cm2": {"Tb": 5.44, "Y": 1.81}, "method": "Learned potentials made this structure. NEP89 quenched the two films, and PET-MAD relaxed them, and then, with every mass set to 25 u, melted the middle of the stack at 5000 K, held it at 3200 K for 4.5 ps, cooled it to 1400 K in 9 ps and then to 100 K, and relaxed it. r²SCAN in our DFT code at 500 eV (PAW, Γ point, dipole correction) then relaxed it for up to 12 steps, towards 0.12 eV/Å. Atoms tagged 0 stayed where the potentials put them, and those tagged 2 moved as one body. The undoped stacks' and crystalline oxides' values were calculated beforehand in our DFT code, with the same PAW files. A threshold shift is the vacuum step of a blank, which is the same stack with a layer of HfO₂, less this stack's. The learned potential is poor for open 4f shells, so it melted Y in place of Tb, and only the DFT relaxation tells the two apart. There Tb is trivalent, with its 4f electrons held in the core, so their levels are left out of the gap.", "check_against_measurements": "This method missed its check: for six elements, differences between mean shifts were 0.32 V off, where 0.25 was allowed and predicting no change gives 0.44. That supports a large change's direction, and not its size. The other quantities are unchecked. No measured shift was compared for Tb. Measured with Y alone, in other stacks: −0.14 V for 0.1 nm of its oxide, and −0.22 V for 0.7 nm (Zheng et al., IEEE Transactions on Electron Devices, 2022).", "limits": "There is no silicon channel, gate metal or fixed charge, and the layer was put at the interface by hand. The potentials have no explicit long-range electrostatics. PET-MAD's energies favour large dipoles more than r²SCAN's do, so it probably exaggerates differences between layers. The slab's free faces can set its gap. The melt's height is fixed by an assumed volume for each oxide, which the added thickness mostly repeats.", "note": "This is one small glass. Its step scatters from glass to glass by 0.6 to 1.2 V, depending on the layer, so only the mean of many is a prediction. A state's shares are as our DFT code divides it among the atoms, and another division would give other shares.", "caution": "Some of these results are doubtful; see the notes after them.", "zero_of_the_shifts": "The blank only adds HfO₂ to HfO₂, which should shift nothing, yet its vacuum step lies 0.26 ± 0.05 V from that of the stack with no layer, for an unknown cause. So the zero of these shifts is unsure by about that much, and those from the blank were mostly more negative than the measured ones.", "threshold_shift_of_all_cells_V": {"mean": -0.45, "standard_error": 0.07, "cells": 126, "mean_from_the_stack_with_no_layer": -0.193}, "r2SCAN": {"vacuum_step_hafnia_less_silica_eV": -0.024, "slab_gap_eV": 4.064, "highest_filled_state_shares": {"O": 0.94, "Si": 0.0, "Hf": 0.05, "Tb": 0.01, "Y": 0.0}, "lowest_empty_state_shares": {"O": 0.56, "Si": 0.03, "Hf": 0.34, "Tb": 0.04, "Y": 0.02}, "threshold_shift_V": -0.43, "largest_force_left_eV_per_angstrom": 0.104, "dopants": {"Tb": {"effective_coordination_number": 5.59, "oxygen_bond_angstrom": 2.292, "share_of_its_oxygens_on_Si": 0.33, "share_of_its_oxygens_on_Hf": 0.75}, "Y": {"effective_coordination_number": 5.93, "oxygen_bond_angstrom": 2.313, "share_of_its_oxygens_on_Si": 0.43, "share_of_its_oxygens_on_Hf": 0.71}}, "Si_O_Si_bridges": 42, "oxygens_on_one_Si": 12, "O_O_bonds": 0}, "structure_from_the_learned_potentials": {"cell_angstrom": [10.5, 10.5, 30.0], "elements": "O O Si Si Si O O O Si O O Si O O Si O Si O Si Si O O O O O Si O Si O O O O Si O Si Si O O Si O O O O Si O O O O O O Si O O Si O O O O O O Si O Si O Si Si O O O Si Si O O O O O O O Hf O O Hf O Hf O Hf Hf O Hf O Hf Hf O O Hf O O O Hf O O O O O O Hf O O Hf O O Hf O O Hf O Hf O Hf O Hf Hf Hf O Hf O Hf O O O Hf O O O O O O O O O Hf O O Hf Tb O O O O O O O O Tb Tb O O Tb Tb Y Tb O Y O", "tags": "11100011100110011011101000011110000000100010011110101111001111101011100022111121112122111221121122212221122111211111211112212211121212112211111211111111111111111111", "positions_angstrom": [[3.934, 9.007, 12.359], [6.851, 1.597, 10.48], [0.832, 5.641, 11.544], [5.177, 0.056, 7.169], [10.236, 8.836, 7.555], [8.065, 0.122, 8.868], [7.96, 1.232, 13.604], [6.355, 3.052, 12.603], [9.062, 0.139, 13.16], [1.141, 4.42, 7.949], [4.697, 5.555, 5.988], [5.689, 2.237, 11.391], [2.32, 2.008, 10.874], [2.021, 5.082, 5.584], [1.091, 3.98, 6.382], [1.5, 6.694, 12.618], [4.383, 8.3, 13.744], [6.965, 6.523, 7.132], [6.708, 0.166, 9.761], [4.889, 4.688, 9.864], [1.114, 6.04, 9.966], [5.476, 10.496, 8.732], [8.324, 6.856, 9.557], [4.266, 1.364, 6.77], [8.49, 2.088, 7.139], [3.159, 6.142, 6.114], [2.283, 10.496, 5.798], [4.586, 10.052, 11.348], [1.295, 4.229, 12.194], [4.77, 1.045, 12.014], [5.654, 5.57, 11.029], [9.384, 10.019, 6.759], [2.674, 8.983, 6.312], [4.204, 9.258, 6.89], [2.622, 1.268, 6.782], [8.585, 3.684, 6.796], [8.774, 4.814, 7.976], [2.877, 6.382, 7.702], [2.257, 0.71, 9.965], [6.706, 0.15, 6.563], [2.934, 7.616, 5.43], [1.292, 8.655, 7.144], [3.996, 2.141, 16.693], [8.154, 0.487, 7.29], [1.854, 2.555, 6.204], [9.009, 0.012, 11.496], [3.317, 4.968, 9.686], [3.177, 0.798, 14.511], [4.874, 3.184, 10.423], [9.471, 7.399, 7.362], [6.942, 2.444, 13.965], [7.084, 4.106, 6.205], [7.419, 7.329, 11.886], [3.992, 2.121, 15.089], [6.111, 9.633, 10.888], [5.052, 6.844, 13.297], [10.009, 3.853, 5.949], [5.543, 4.683, 8.352], [2.996, 8.376, 14.667], [9.916, 8.209, 11.446], [8.79, 6.994, 11.099], [7.315, 5.373, 13.381], [10.131, 9.652, 10.655], [2.164, 1.002, 8.342], [6.327, 6.2, 12.426], [2.068, 5.464, 8.765], [3.165, 3.273, 14.258], [3.49, 10.18, 10.175], [0.145, 0.396, 13.484], [8.352, 6.4, 7.994], [6.032, 5.204, 6.878], [10.206, 9.215, 9.136], [9.404, 3.269, 22.925], [1.898, 10.13, 22.306], [9.992, 1.723, 21.093], [1.732, 5.082, 16.604], [1.127, 1.095, 16.425], [3.118, 9.955, 17.836], [3.341, 8.53, 22.755], [2.083, 6.77, 18.51], [7.421, 6.925, 21.988], [6.038, 6.261, 17.371], [9.983, 8.614, 24.57], [5.721, 3.539, 21.271], [1.929, 1.535, 24.231], [3.11, 1.493, 22.568], [2.424, 10.132, 15.997], [4.994, 5.551, 21.675], [7.204, 8.565, 15.408], [4.158, 3.312, 22.721], [8.715, 1.351, 22.72], [0.554, 0.046, 20.661], [5.604, 9.128, 14.401], [6.839, 4.686, 23.466], [5.981, 0.003, 21.632], [8.212, 9.458, 16.941], [9.795, 6.964, 22.684], [7.241, 7.676, 24.496], [5.966, 6.55, 23.544], [3.486, 7.644, 20.964], [9.909, 10.105, 22.43], [1.534, 3.486, 22.432], [2.01, 8.581, 24.385], [6.914, 1.901, 21.911], [9.399, 5.123, 16.805], [0.655, 6.856, 24.145], [1.752, 6.745, 22.446], [2.048, 1.482, 20.59], [6.783, 9.512, 18.567], [2.252, 5.025, 20.457], [1.921, 4.961, 24.454], [3.234, 8.353, 19.11], [2.078, 3.211, 18.573], [10.337, 6.62, 14.765], [3.218, 4.951, 18.301], [4.55, 6.62, 18.906], [8.748, 5.173, 22.686], [7.643, 3.405, 15.039], [0.827, 3.328, 20.363], [4.67, 3.676, 19.447], [0.969, 6.647, 20.437], [3.052, 5.106, 22.746], [0.541, 3.318, 24.126], [7.476, 4.436, 20.905], [8.411, 8.473, 23.091], [9.925, 1.353, 24.413], [8.819, 5.13, 14.854], [10.183, 5.066, 21.026], [7.422, 6.647, 15.737], [7.408, 10.266, 23.089], [5.7, 7.172, 20.596], [9.945, 5.144, 24.466], [0.7, 9.01, 16.054], [5.425, 8.321, 22.308], [5.08, 9.163, 19.743], [7.454, 9.7, 20.449], [3.971, 6.697, 23.806], [4.336, 10.454, 22.993], [6.138, 0.853, 18.259], [10.264, 10.476, 18.849], [9.914, 0.108, 16.997], [4.674, 1.433, 20.921], [7.065, 7.102, 19.062], [0.717, 10.203, 24.019], [8.617, 5.17, 19.194], [6.956, 4.531, 17.836], [9.669, 5.734, 11.638], [10.003, 3.487, 18.913], [10.034, 6.854, 19.054], [8.934, 1.791, 16.854], [0.007, 3.873, 14.63], [8.748, 9.262, 14.022], [1.418, 8.722, 20.076], [1.802, 5.106, 14.354], [0.339, 6.803, 17.039], [4.466, 5.233, 16.768], [5.643, 1.942, 14.843], [1.653, 2.122, 12.859], [0.335, 3.269, 16.915], [0.54, 8.343, 13.74], [6.849, 2.551, 17.044], [1.042, 10.402, 10.795], [3.802, 1.678, 18.887], [5.882, 8.374, 17.008]]}, "structure_after_r2SCAN": {"cell_angstrom": [10.5, 10.5, 30.0], "elements": "O O Si Si Si O O O Si O O Si O O Si O Si O Si Si O O O O O Si O Si O O O O Si O Si Si O O Si O O O O Si O O O O O O Si O O Si O O O O O O Si O Si O Si Si O O O Si Si O O O O O O O Hf O O Hf O Hf O Hf Hf O Hf O Hf Hf O O Hf O O O Hf O O O O O O Hf O O Hf O O Hf O O Hf O Hf O Hf O Hf Hf Hf O Hf O Hf O O O Hf O O O O O O O O O Hf O O Hf Tb O O O O O O O O Tb Tb O O Tb Tb Y Tb O Y O", "tags": "11100011100110011011101000011110000000100010011110101111001111101011100022111121112122111221121122212221122111211111211112212211121212112211111211111111111111111111", "positions_angstrom": [[3.923, 8.882, 12.255], [6.83, 1.579, 10.465], [0.813, 5.645, 11.466], [5.177, 0.056, 7.169], [10.236, 8.836, 7.555], [8.065, 0.122, 8.868], [7.823, 1.118, 13.485], [6.245, 3.027, 12.547], [8.96, 0.05, 13.095], [1.141, 4.42, 7.949], [4.697, 5.555, 5.988], [5.619, 2.188, 11.333], [2.296, 2.004, 10.86], [2.021, 5.082, 5.584], [1.091, 3.98, 6.382], [1.511, 6.683, 12.521], [4.373, 8.205, 13.653], [6.965, 6.523, 7.132], [6.71, 0.143, 9.762], [4.864, 4.647, 9.838], [1.087, 6.086, 9.901], [5.476, 10.496, 8.732], [8.277, 6.874, 9.541], [4.266, 1.364, 6.77], [8.49, 2.088, 7.139], [3.159, 6.142, 6.114], [2.283, 10.496, 5.798], [4.56, 9.98, 11.294], [1.27, 4.225, 12.071], [4.736, 0.973, 11.953], [5.652, 5.521, 10.974], [9.384, 10.019, 6.759], [2.674, 8.983, 6.312], [4.204, 9.258, 6.89], [2.622, 1.268, 6.782], [8.585, 3.684, 6.796], [8.774, 4.814, 7.976], [2.877, 6.382, 7.702], [2.24, 0.702, 9.968], [6.706, 0.15, 6.563], [2.934, 7.616, 5.43], [1.292, 8.655, 7.144], [3.887, 1.927, 16.546], [8.154, 0.487, 7.29], [1.854, 2.555, 6.204], [8.931, -0.038, 11.429], [3.299, 4.968, 9.692], [3.117, 0.656, 14.355], [4.828, 3.126, 10.338], [9.471, 7.399, 7.362], [6.861, 2.361, 13.868], [7.084, 4.106, 6.205], [7.39, 7.307, 11.876], [3.914, 1.976, 14.946], [6.102, 9.584, 10.852], [5.055, 6.737, 13.257], [10.009, 3.853, 5.949], [5.543, 4.683, 8.352], [2.999, 8.234, 14.582], [9.889, 8.192, 11.42], [8.758, 6.986, 11.08], [7.349, 5.254, 13.226], [10.111, 9.643, 10.645], [2.164, 1.002, 8.342], [6.325, 6.125, 12.363], [2.068, 5.464, 8.765], [3.109, 3.15, 14.138], [3.447, 10.136, 10.135], [0.023, 0.334, 13.438], [8.352, 6.4, 7.994], [6.032, 5.204, 6.878], [10.206, 9.215, 9.136], [9.378, 3.005, 22.721], [1.873, 9.866, 22.102], [9.966, 1.469, 20.887], [1.689, 4.914, 16.45], [1.065, 0.933, 16.245], [3.069, 9.772, 17.708], [3.315, 8.266, 22.551], [2.058, 6.532, 18.344], [7.395, 6.668, 21.774], [5.984, 6.052, 17.161], [9.957, 8.349, 24.366], [5.697, 3.272, 21.082], [1.903, 1.271, 24.027], [3.084, 1.229, 22.364], [2.401, 10.003, 15.876], [4.966, 5.296, 21.478], [7.152, 8.386, 15.267], [4.132, 3.048, 22.517], [8.69, 1.086, 22.516], [0.528, -0.198, 20.462], [5.586, 9.071, 14.267], [6.814, 4.422, 23.261], [5.958, -0.249, 21.448], [8.192, 9.216, 16.8], [9.769, 6.699, 22.48], [7.216, 7.412, 24.292], [5.94, 6.286, 23.34], [3.435, 7.388, 20.761], [9.884, 9.84, 22.226], [1.508, 3.221, 22.227], [1.984, 8.317, 24.181], [6.885, 1.647, 21.72], [9.381, 4.959, 16.632], [0.63, 6.592, 23.941], [1.727, 6.481, 22.242], [2.021, 1.229, 20.385], [6.754, 9.274, 18.395], [2.245, 4.771, 20.263], [1.896, 4.696, 24.25], [3.205, 8.12, 18.922], [2.031, 2.987, 18.383], [10.305, 6.489, 14.606], [3.192, 4.71, 18.107], [4.52, 6.367, 18.7], [8.723, 4.909, 22.482], [7.615, 3.289, 14.924], [0.788, 3.083, 20.165], [4.667, 3.422, 19.23], [0.969, 6.4, 20.258], [3.027, 4.842, 22.542], [0.515, 3.054, 23.921], [7.437, 4.175, 20.694], [8.386, 8.209, 22.887], [9.899, 1.089, 24.209], [8.832, 4.982, 14.692], [10.173, 4.817, 20.836], [7.4, 6.475, 15.566], [7.383, 10.002, 22.885], [5.669, 6.909, 20.395], [9.92, 4.88, 24.262], [0.688, 8.854, 15.889], [5.4, 8.057, 22.104], [5.056, 8.889, 19.565], [7.446, 9.485, 20.255], [3.945, 6.432, 23.602], [4.311, 10.19, 22.789], [6.062, 0.602, 18.095], [10.258, 10.277, 18.63], [9.856, -0.068, 16.798], [4.645, 1.181, 20.737], [7.023, 6.909, 18.85], [0.691, 9.939, 23.815], [8.582, 4.973, 19.003], [6.915, 4.361, 17.649], [9.65, 5.722, 11.57], [9.952, 3.261, 18.731], [10.002, 6.669, 18.917], [8.841, 1.586, 16.681], [0.033, 3.717, 14.417], [8.68, 9.159, 13.933], [1.391, 8.49, 19.874], [1.848, 5.047, 14.232], [0.3, 6.662, 16.902], [4.426, 5.003, 16.542], [5.572, 1.855, 14.747], [1.469, 2.099, 12.829], [0.305, 3.082, 16.737], [0.496, 8.268, 13.652], [6.757, 2.352, 16.922], [1.008, 10.411, 10.809], [3.746, 1.431, 18.726], [5.808, 8.173, 16.816]]}, "notes_on_the_results": {"known_limit": "Where our DFT code holds a lanthanide's 4f shell in the core, it uses pslibrary's PAW files with an added f projector. That projector was set by agreement with VASP, so a repeat in VASP isn't wholly independent. "}, "run_times": ["melt and quench of 2 cells with the learned potential PET-MAD, 64 runs (164 atoms): 2,499 to 4,549 s each on 4 vCPUs (AMD EPYC, Intel Xeon).", "r²SCAN relaxation in our DFT code, 127 runs (164 atoms): 147 to 1,082 s each on 16 vCPUs (AMD EPYC, Intel Xeon).", "HSE06 single point in our DFT code, 4 runs (164 atoms): 562 to 1,181 s each on 16 vCPUs (AMD EPYC, Intel Xeon)."]}